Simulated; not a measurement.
{"formula": "AgNb(PO4)2", "space_group": "C2/m", "property": "point defect", "of": {"defect": "Ti on Nb's site"}, "method": {"name": "r²SCAN supercell at one k-point, searched from several starting structures in PBEsol, corrected for its size, and set against HSE06's band edges", "program": "VASP 6.6.1, with our DFT code for the band edges and the permittivity, and pydefect 0.10.1 for the correction", "known_error": "Twenty-four acceptors' levels were 0.26 eV from measured ones on average, and mostly too deep; formation energies were 0.5 eV off for Schottky and Frenkel pairs, nearly all in halides, and a like calculation of neutral oxygen vacancies was 0.8 eV off."}, "notes": ["Charges from +1 to −1 were calculated, in a supercell of 48 atoms whose images lie 9.6 Å apart. There, at one mean-value k-point, away from Γ, VASP relaxed eight defect structures with PBEsol, and then, with r²SCAN, the best at each charge that the defect held. A relaxation stops, often at its first step in the second functional, once it is predicted to gain under 4 meV more in the first or 8 meV in the second, and that gain is counted. One that runs out of steps may have up to 50 meV left. The size correction (after Kumagai and Oba) uses a static permittivity of 7.0 to 11.9 by axis.", "Only the nearest neighbours are listed, so longer bonds may be left out.", "The remaining notes are on the crystal's structure and ground state.", "r²SCAN puts Cu's and Ag's filled d levels too high, so such a compound's gap is typically 0.8 to 1.5 eV too narrow, and can close."], "caution": "Some of these results are doubtful; see the notes after them.", "values": {"stable_charges": null, "transition_levels": null}, "structure": {"cell": {"a": 8.635, "b": 5.275, "c": 8.038, "beta": 98.95}, "sites": [["Ag", "2a", 0, 0, 0], ["Nb", "2c", 0, 0, 0.5], ["P", "4i", 0.3177, 0, 0.2892], ["O", "4i", 0.1997, 0, 0.4176], ["O", "4i", 0.2401, 0, 0.1112], ["O", "8j", 0.076, 0.2647, 0.6672]], "relaxed_in": "r²SCAN", "starting_structure": "a calculated one from the Alexandria database"}, "ground_state": {"method": "r²SCAN", "program": "our DFT code", "energy_above_hull_meV_per_atom": 16, "magnetic_order": "none"}, "notes_on_the_results": {"notes": ["The band edges are HSE06's, by our DFT code, 3.0 eV apart. Aligned by the mean electrostatic potential, HSE06's valence-band top lies 0.82 eV below r²SCAN's, and its conduction-band bottom 0.36 eV above r²SCAN's, whose gap is 1.81 eV with the supercell's settings. Unless it is said below, a deep level stays put while those edges move, so its depth changes by that edge's shift.", "The defect's levels aren't settled, since at a charge of +1 the whole cell rearranged. Started from the same rearrangement, the perfect supercell gains nothing that matters in PBEsol, so the rearrangement is the defect's own, and reaches too far for this cell.", "The study goes on without counting those runs of the defect, so none of the numbers below is settled. That leaves no calculated state at a charge of +1, though one there may be stable. It may lie far lower, so any formation energy below may be far too high, and any charge beyond those that were calculated is a guess. As the Fermi level rises through the gap, the defect's charge goes from 0 to −1. (0/−1) lies 1.15 eV above the valence-band top and 1.84 eV below the conduction-band bottom: its hole traps itself on a single Ag (one with 2 O neighbours). That comes from the closed shell's own orbital, counted from the band edge, which avoids the self-interaction that spreads such a carrier. This level moves with that edge, so HSE06's shift is no part of its depth.", "At a charge of −1, it has 6 O at 1.91 to 1.96 Å, where Nb had 6 O at 1.94 to 1.98 Å. At a charge of 0 the defect has the trapped hole. 77% of its orbital is on one Ag, with 10% on one O nearby. The Ag's 2 bonds to O, of 2.12 Å, shorten by between 0.01 and 0.07 Å. The angle between those two bonds closes from 176° to 155°.", "Formation energy, not settled: 0.08 eV with the Fermi level in mid-gap (0.43 eV at the valence-band top and −1.42 eV at the conduction-band bottom), under the conditions of growth that favour the defect most, with chemical potentials, counted from the elements at 0 K, of −9.19 eV for Ti and −8.24 eV for Nb, in equilibrium with O₂ gas at 1000 K and 1 bar, solid AgPO₃ from the Materials Project, solid NbO(PO₄) from the Materials Project, solid Ag₃PO₄ (structure by analogy) and solid TiNb(PO₄)₃ from the Materials Project. Where the energy is below zero, the defect would form until it had moved the Fermi level. These energies put the crystal 16 meV per atom above its competing phases of other formulas, which is within the functional's error, so it is taken as level with them, which narrows the chemical potentials' range or fixes them.", "At a charge of 0 the defect can capture an electron from the conduction-band bottom, which frees 1.84 eV. Its luminescence isn't settled, since its levels aren't, so these numbers are only for information. The atoms then move, by 5.3 amu^½ Å in mass-weighted distance, and give 0.82 eV to phonons, so the emission peaks at 1.02 eV. Of that relaxation, 0.39 eV is the correction for the cell's size, mostly for the ions' polarisation beyond it. The motion and its forces are only those within the cell. By the forces that set off that motion, the phonons' mean energy is 79 meV, and so the Huang–Rhys factor is 10. That makes the band 0.60 eV wide at half its height in the cold, and 0.63 eV at 300 K. The two states' parabolas cross 0.32 eV up, which is the classical barrier to capture without light. Any error in HSE06's gap passes into these energies.", "At a charge of +1 at least one starting structure didn't settle, or rearranged the whole cell, and is left out. Where Ti has a partly filled d or f shell, its levels are less sure, since r²SCAN misplaces such a shell."]}, "run_times": {"this_property": ["Our DFT code, r²SCAN single point (12 atoms, 63 k-points): 8 s on 4 vCPUs (Intel Xeon).", "Our DFT code, HSE06 single point with band energies (12 atoms, 63 k-points, bands at 5 k-points): 1.8 min on 16 vCPUs (Intel Xeon).", "Our DFT code, r²SCAN single point with band energies (12 atoms, 108 k-points, bands at 4 k-points): 8 s on 4 vCPUs (Intel Xeon).", "Our DFT code, r²SCAN DFPT Γ-point phonons, permittivity and Born charges with their ground state (12 atoms, 96 k-points, further k-points of its own for the field's response): 28 s on 16 vCPUs (AMD EPYC).", "pydefect, finite-size charge corrections, 14 runs: 2 to 4 s each on 4 vCPUs (Intel Xeon), summing to 35 s.", "Its runs, timed or not, include those on the perfect crystal, and any on an element, but not those behind its hull of competing phases."]}}